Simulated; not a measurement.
{"property": "XPS core-level shifts at a defect", "host": "4H-SiC", "formula": "SiC", "space_group": "P6_3mc", "defect": "Cl on a site of C next to a vacancy of Si", "symbol": "Cl_C–v_Si(-1)", "charge": -1, "series": ["Core-level shifts of Cl in 4H-SiC", "Core-level shifts of the host's atoms around a guest on a site of C next to a vacancy of Si in 4H-SiC"], "method": "Every value is calculated by DFT, and not measured, in the plane-wave PAW program VASP 6.6.1. The cell has 160 sites, on a lattice from r²SCAN in our DFT code, with one mean-value k-point, a cutoff of 410 eV and the PAW files C, Cl_GW and Si_GW. The start is the lowest state of this charge in an earlier search of many sites, shapes and spins, in r²SCAN and HSE06. Its relaxation is in the meta-GGA r²SCAN, as a closed shell. That state's bonds, charges and core levels are used to choose at most three atoms, within 5.5 Å of the defect. On that structure, r²SCAN, the screened hybrid HSE06 and the GGA PBEsol give each one's binding energy as the difference of two total energies (ΔSCF), without and with a whole core hole. Its electron leaves the cell, the valence electrons relax, and the atoms and the other core electrons are held. The hole has no spin, and there is no spin–orbit coupling. Such an energy holds a constant of the PAW file, so only its shift is given, from a reference in the same supercell. Our own code aligns each cell with the perfect one by its far atoms' core levels, and takes out the potential of a charged defect's images, as Kumagai and Oba's point charges (Phys. Rev. B 89, 195205) in the crystal's calculated static permittivity. Bader charges are from critic2, with the smooth valence density summed in the whole density's basins, so they can differ from all-electron ones. The warm-ups start from neutral atoms' density, which in a charged cell draws a harmless warning from VASP's mixer (BRMIX).", "definitions": "A positive shift is to a higher binding energy. It's that between two peaks of one sample, with one Fermi level, in the limit of few defects. A defect that moves the Fermi level also moves all the peaks together, which isn't counted. A charged defect's own potential is counted, with no screening by free carriers or by a nearby defect of the other sign. The initial-state part is from the Kohn–Sham core level in the ground state, and the screening part is the rest, which is negative where the electrons screen the hole better than at the reference. The final state is the one that an SCF with a closed shell reached, and there are no satellites, widths or intensities. Few atoms lie beside a dilute defect, so a shift doesn't show that its peak could be seen. A small v is a vacancy.", "lab_check": "This method missed its lab check, whose mark was a mean miss of 25%. On 36 shifts of a host's atom with one or two known bonds changed, r²SCAN's mean miss was 0.63 eV, or 56% of the measured shifts' mean size (59% in HSE06 and 52% in PBEsol). Of the 34 that were measured at 0.3 eV or more, it gave 33 the right sign and 1 almost no shift, but it gave the smaller shift of Si–H in silicon the wrong sign. All are lines of O, C, Si, Ge or As, so no metal's line was checked, and none was measured at a lone defect in a bulk crystal. They are of the same bond at a surface, at an interface or in a film, where its strain, screening and charge differ. Our shift was too large in 13 of the 14 where our defect was charged (mostly O–H), and too small in 15 of the 22 where it was neutral. On 6 shifts between two forms of a guest, mostly in heavily doped or implanted samples, r²SCAN's mean miss was 2.55 eV (89%), with every sign right. Most of that miss is from two shifts in SiO₂ between forms of opposite charge, which it made about 2.5 times too large.", "known_error": "In our tests in r²SCAN, a cell about twice as large moved 35 shifts at 16 charged defects by a mean 0.02 eV (1.5% of their mean size) and at most 0.08, and 12 shifts at 6 neutral ones by a mean 0.04 eV (6%) and at most 0.15, at a deep defect in silicon. A cutoff of 600 eV with harder PAW files for the light elements moved 20 shifts by a mean 0.01 eV (0.7%). Like atoms' core levels in the perfect cells differ by up to 0.04 eV, and mostly by under 0.01, so a shift of under 0.1 eV means little. Searching 61 defects again, with three times the random moves, found a lower state at 7 of their 183 stable charges (4%).", "notes": ["In our tests on a few gas molecules, the frozen core of this PAW file for Si made Si 2p shifts about 10% larger than all-electron ΔSCF's in PySCF with bonds to F or Cl, and about 20% with bonds to O."], "lines": [{"line": "Cl 2p", "atom": "Cl1", "which": "the defect's own Cl", "neighbours_in_r²SCAN": "3 Si at 2.26 to 2.30 Å", "Bader_charge_in_r²SCAN_e": -0.87, "against": "the line of Cl_C(+3) in the same crystal", "shift_eV": {"r²SCAN": -2.23, "HSE06": -2.21, "PBEsol": -2.17}, "agreement_between_methods": "The three methods agree on the sign. They span 0.06 eV, or 3% of their mean size.", "parts_in_r²SCAN_eV": {"initial_state": -2.16, "screening": -0.07}, "alignment_and_images_included_in_r²SCAN_eV": -1.45, "reference_sites_in_r²SCAN": [{"neighbours": "4 Si at 2.28 to 2.38 Å", "Bader_charge_e": -0.92}]}, {"line": "Si 2p", "atom": "Si5", "which": "the Si whose bonds the defect changes most, or one of several such, which is on or near a site of its own, 2.3 Å from the nearest part of the defect", "neighbours_in_r²SCAN": "3 C at 1.82 to 1.84 Å and 1 Cl at 2.26 Å", "Bader_charge_in_r²SCAN_e": 2.69, "against": "the line of Si on the same kind of site in the perfect crystal", "no_value": {"r²SCAN": "With the core hole, the far atoms feel about half of the usual charge or less, by a rough test of ours. So unless a filled defect level is only polarised, the valence band may have given the defect much of an electron, leaving a hole spread over the cell, whose energy this cell can't give."}}, {"line": "C 1s", "atom": "C3", "which": "the C whose bonds the defect changes most, or one of several such, which is on or near a site of its own, 2.1 Å from the nearest part of the defect", "neighbours_in_r²SCAN": "3 Si at 1.78 to 1.79 Å", "Bader_charge_in_r²SCAN_e": -2.62, "against": "the line of C on the same kind of site in the perfect crystal", "shift_eV": {"r²SCAN": -2.27, "HSE06": -2.31, "PBEsol": -2.12}, "shift_from_the_mean_line_of_all_its_sites_eV": {"r²SCAN": -2.29, "HSE06": -2.34, "PBEsol": -2.14}, "agreement_between_methods": "The three methods agree on the sign. They span 0.19 eV, or 9% of their mean size.", "parts_in_r²SCAN_eV": {"initial_state": -2.06, "screening": -0.21}, "alignment_and_images_included_in_r²SCAN_eV": -0.38, "reference_sites_in_r²SCAN": [{"is_this_atom's": true, "share": 0.5, "neighbours": "4 Si at 1.88 to 1.90 Å", "Bader_charge_e": -2.73, "shift_from_the_mean_eV": -0.03}, {"share": 0.5, "neighbours": "4 Si at 1.89 Å", "Bader_charge_e": -2.73, "shift_from_the_mean_eV": 0.03}]}], "structure_in_r²SCAN": {"shape": "One Cl lies 0.34 Å from a 4-fold site of C, with 3 Si at 2.26 to 2.30 Å. A 4-fold site of Si is empty, 1.54 Å from the Cl. The empty site of Si is of kind 1 of 2, which has 4 C at 1.88 to 1.89 Å in the perfect crystal. The site of C that holds Cl is of kind 1 of 2, which has 4 Si at 1.88 to 1.90 Å in the perfect crystal.", "largest_force_eV_per_Å": 0.02, "triplet_above_the_closed_shell_at_this_structure_and_k_point_eV": 1.49, "nearest_and_most_shifted_atoms": {"columns": "atom, x, y and z (Å from the defect's middle), Bader charge (e), and initial-state shift (eV; C 1s, Cl 2p and Si 2p) from its own site in the perfect crystal, or for one of the defect's own atoms from its reference", "rows": ["Cl1 0.631 0.362 -0.255 -0.87 -2.16", "C2 -0.609 -0.350 2.310 -2.61 -1.92", "C3 -2.301 0.617 -0.450 -2.62 -2.06", "C4 -0.616 -2.301 -0.450 -2.62 -2.04", "Si5 2.632 -0.499 0.355 +2.69 +0.67", "Si6 0.883 2.530 0.354 +2.69 +0.66", "Si7 0.870 0.502 -2.539 +2.67 +0.56", "Si8 -3.654 -0.340 0.230 +2.75 -0.95", "Si9 -2.123 -2.992 0.231 +2.75 -0.94", "Si10 -2.121 -1.223 2.743 +2.74 -0.89", "Si11 -2.197 2.251 0.243 +2.75 -0.85", "Si12 0.852 -3.027 0.244 +2.75 -0.84", "Si13 -0.651 1.369 2.782 +2.74 -0.78", "Si14 0.859 -1.245 2.784 +2.74 -0.77", "Si15 -2.197 0.539 -2.226 +2.74 -0.90", "C16 -0.661 -0.381 -2.938 -2.73 -0.36", "Si17 -0.633 -2.171 -2.225 +2.74 -0.90"]}, "references": {"Cl_C(+3)": "One Cl lies on a 4-fold site of C, with 4 Si at 2.28 to 2.38 Å. The site of C that holds Cl is of kind 2 of 2, which has 4 Si at 1.89 Å in the perfect crystal."}, "primitive_cell_Å": ["3.0779 0.0000 0.0000", "-1.5390 2.6655 0.0000", "0.0000 0.0000 10.0772"], "supercell_matrix": [[0, 4, 0], [2, -1, -1], [-5, -2, 0]], "nearest_image_Å": 12.3}, "run_times": ["r²SCAN relaxation in VASP, with core levels and a triplet's single point, 2 runs (159 to 160 atoms): 345 to 410 s each on 16 vCPUs (AMD EPYC).", "r²SCAN relaxation of the perfect cell in VASP, with core levels and Bader charges (160 atoms): 369 s on 16 vCPUs (AMD EPYC).", "r²SCAN single point in VASP, and its Bader charges in critic2, 3 runs (159 to 160 atoms): 173 to 294 s each on 16 vCPUs (AMD EPYC, Intel Xeon).", "r²SCAN single points without a core hole and with each, in VASP, from a semilocal warm-up, 4 runs (159 to 160 atoms): 379 to 752 s each on 16 vCPUs (AMD EPYC).", "HSE06 single point without a core hole, in VASP, from a semilocal warm-up, 3 runs (159 to 160 atoms): 516 to 722 s each on 16 vCPUs (AMD EPYC).", "HSE06 single point with a core hole, in VASP, from a semilocal warm-up, 5 runs (159 to 160 atoms): 583 to 772 s each on 16 vCPUs (AMD EPYC, Intel Xeon).", "PBEsol single points without a core hole and with each, in VASP, from a semilocal warm-up, 3 runs (159 to 160 atoms): 153 to 316 s each on 16 vCPUs (AMD EPYC).", "PBEsol single point without a core hole, in VASP, from a semilocal warm-up (160 atoms): 72 s on 16 vCPUs (AMD EPYC)."]}